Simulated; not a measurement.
{"formula": "RuSe2", "space_group": "Pa-3", "property": "spin–orbit splittings at the band edges", "method": {"name": "r²SCAN with spin–orbit coupling", "program": "dft", "known_error": "In our tests on 11 semiconductors with no atom heavier than tellurium, r²SCAN's split-off energies were typically 5% under the measured ones (in Carrier and Wei, arXiv:cond-mat/0403409), while its gaps are usually too narrow, and its spin splittings have had only one test against measurement (Sakano et al., arXiv:1205.3005)."}, "notes": ["The bands, and so the gap, were made self-consistent with spin–orbit coupling, with no atom moved.", "The crystal has an inversion, which with time reversal keeps every level twofold, so no band's spins are split.", "Coordinates of k are in the reciprocal axes of the conventional cell."], "structure": {"cell": {"a": 5.971}, "sites": [["Ru", "4a", 0, 0, 0], ["Se", "8c", 0.3803, 0.3803, 0.3803]], "relaxed_in": "r²SCAN", "starting_structure": "a measured one from the Crystallography Open Database"}, "values": {"r²SCAN_gap_without_the_coupling_eV": 0.5, "r²SCAN_gap_with_the_coupling_eV": 0.49, "valence_top_at": "near k = (0.42, 0, 0)", "conduction_bottom_at": "Γ", "valence_spin_splitting_meV": 0, "valence_spin_splitting_coefficient_α_eV_Å": 0, "conduction_spin_splitting_meV": 0, "conduction_spin_splitting_coefficient_α_eV_Å": 0}, "measured": ["The measured band gap is 0.76 eV, at an unstated temperature, taken here to be of the form with space group Pa-3 (quoted by Ersan et al., Physical Review B, 2016).", "A measured gap includes the effects of vibrations and of spin–orbit coupling, which usually narrow it, and an optical one is lower again by the exciton's binding. Where the gap is indirect, a value that isn't said to be direct or indirect may be the lowest direct gap.", "Measured: band gap 0.9 eV.", "Measured: optical gap 1.0 eV (pyrite, polycrystal)."], "ground_state": {"method": "r²SCAN", "program": "dft", "energy_above_hull_meV_per_atom": 0, "magnetic_order": "none"}, "notes_on_the_results": {"notes": ["Without the coupling, neither edge is a threefold level that lies clear of the other bands, so no split-off energy is given.", "The remaining notes are on the crystal's structure and ground state.", "At its size, the gap in r²SCAN is typically 20 to 40% too narrow, by our tests, and can be under half the real one."]}, "run_times": {"this_property": ["r²SCAN+SOC single point with band energies (12 atoms, 5×5×5 k-mesh, with a search for the band edges): 2.8 min on 16 vCPUs (AMD EPYC)."]}}